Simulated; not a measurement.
{"formula": "TaV2PtN", "space_group": "P4/mmm", "property": "orbital make-up of the electronic states", "method": {"name": "r²SCAN, with Löwdin's projections of the states", "program": "our DFT code", "known_error": "In our tests on 61 crystals, our DFT code and VASP agreed within 0.05 eV on a centre and 1 point on a share nine times in ten, but another choice of orbitals often changes a share by 10 to 60% of itself, and typically moves a centre by 0.1 eV, or by 0.3 for an early metal's d and 0.7 for a metal's p."}, "notes": ["Our DFT code projects the states on free atoms' orbitals, made orthogonal by Löwdin's method, and our own script averages over energy, so counts and shares are approximate.", "A shell's centre is the mean energy of the middle 80% of its filled states, over all its element's atoms, and its marks are the means around their 10% and 90% points. Its count includes its share of the bonds, so a formally empty shell has one too.", "What a shell has below the lowest energy that is counted, as in the 2s bands of N, O and F, is left out, so its count can be short.", "Energies are from the Fermi level, and states are counted down to −12 eV. A shell may have gaps between its marks, so its centre is a mean and needn't be a level. Weight in a distant band can pull a mark far out, and the centre too.", "Densities of states are of both spins, and are converged to about 5%, except beside narrow peaks and in dips. Those at the Fermi level are averaged over about 0.1 eV, so beside a steep edge they take in its tail.", "The rest of the states lies in shells that aren't named, such as most elements' outer s, or in no orbital, as between the atoms. Most metals' empty p shells aren't projected on, so their neighbours' counts and shares take in part of that weight.", "These states are calculated without spin–orbit coupling, which would split Pt 5d and Ta 5d.", "The remaining notes are on the crystal's structure and ground state.", "r²SCAN can give a metal moments that are too large, or that the real one lacks, and can choose the wrong order."], "caution": "The crystal's structure or ground state is in some doubt; see the notes after the results.", "values": {"filled_shells": {"Ta 5d": {"electrons_per_atom": 3.7, "centre_eV": -3.43, "lower_mark_eV": -6.8, "upper_mark_eV": -0.8}, "V 3d": {"electrons_per_atom": 3.7, "centre_eV": -2.19, "lower_mark_eV": -6.0, "upper_mark_eV": -0.6}, "Pt 5d": {"electrons_per_atom": 8.9, "centre_eV": -4.06, "lower_mark_eV": -5.2, "upper_mark_eV": -2.1}, "N 2p": {"electrons_per_atom": 4.1, "centre_eV": -6.42, "lower_mark_eV": -8.0, "upper_mark_eV": -4.1}}, "states_at_the_fermi_level_per_eV_per_atom": 0.35, "mean_states_per_eV_per_atom_in_ranges_from_the_fermi_level": {"−1.5 to 0 eV": 0.73, "−0.3 to 0 eV": 0.36, "0 to 0.3 eV": 0.38, "0 to 1.5 eV": 0.79}, "shares_at_the_fermi_level_percent": {"V 3d": 58, "Ta 5d": 21, "Pt 5d": 11, "N 2p": 3, "the rest": 7}, "states_at_the_fermi_level_per_eV_per_atom_of_its_element": {"Ta 5d": 0.37, "V 3d": 0.5, "Pt 5d": 0.19, "N 2p": 0.054}}, "structure": {"cell": {"a": 3.97, "c": 4.201}, "sites": [["Ta", "1a", 0, 0, 0], ["V", "2e", 0, 0.5, 0.5], ["Pt", "1c", 0.5, 0.5, 0], ["N", "1b", 0, 0, 0.5]], "relaxed_in": "r²SCAN", "starting_structure": "a calculated one from the Alexandria database"}, "ground_state": {"method": "r²SCAN", "program": "our DFT code", "energy_above_hull_meV_per_atom": 0, "magnetic_order": "antiferromagnetic"}, "notes_on_the_results": {"notes": ["Within 1.5 eV of the Fermi level the density of states, per eV and atom and averaged over about 0.1 eV, is highest (1.17) at −1.35 eV. It stays above half of that from −2.03 to −0.48 eV, which reaches beyond those 1.5 eV. Within 1.5 eV of the Fermi level it is lowest (0.35) at the Fermi level.", "The remaining notes are on the crystal's structure and ground state.", "In its magnetic order, a distortion strains the crystal by up to 0.6%, which is averaged out in the structure that is given."]}, "run_times": {"this_property": ["Our DFT code, r²SCAN single point with density of states (10 atoms, 441 k-points, 2,304-point k-mesh for the density of states, spin-polarised): 56 s on 16 vCPUs (AMD EPYC)."]}}